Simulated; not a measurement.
{"formula": "Ba2B6O9(OH)4", "space_group": "P2_1", "property": "the band gap in LAK, TASK, mTASK or HLE17, semilocal stand-ins for a hybrid", "method": {"name": "a meta-GGA made for gaps, starting from the crystal as relaxed in r²SCAN", "program": "VASP 6.6.1", "settings": {"functional": "HLE17"}, "run_in": "HLE17", "in_general": "Each meta-GGA is self-consistent on the ground state's structure and magnetic order, without spin–orbit coupling. Against measured gaps, our mean signed errors for s–p semiconductors and for insulators over 4.5 eV were: TASK +0.1 and −0.5 eV, mTASK +0.4 and +0.5, LAK −0.2 and −2.4, HLE17 −0.3 and −1.7, and r²SCAN −0.6 and −2.5. All were low for oxides with empty d shells, and TASK averaged −0.7 in oxides and fluorides. VASP gives the levels, and our own scripts find the band edges. Any check in GPAW calls Libxc through a wrapper of our own for LAK and HLE17, and makes some of its PAW files afresh.", "caveats": ["HLE17's authors scaled its exchange and correlation empirically, partly to match semiconductors' measured band gaps, and this crystal may have been among those used."]}, "structure": {"cell": {"a": 6.837, "b": 8.721, "c": 8.474, "beta": 100.68}, "sites": [["Ba", "2a", 0.1952, 0, 0.2822], ["Ba", "2a", 0.2458, 0.1397, 0.7638], ["H", "2a", 0.184, 0.8017, 0.6051], ["H", "2a", 0.3228, 0.5477, 0.7381], ["H", "2a", 0.3789, 0.8387, 0.0062], ["H", "2a", 0.4416, 0.2692, 0.2095], ["B", "2a", 0.0721, 0.3544, 0.0574], ["B", "2a", 0.0955, 0.3638, 0.3667], ["B", "2a", 0.1403, 0.6344, 0.0527], ["B", "2a", 0.355, 0.5699, 0.4089], ["B", "2a", 0.367, 0.463, 0.9636], ["B", "2a", 0.4577, 0.2935, 0.4526], ["O", "2a", 0.0083, 0.5158, 0.0344], ["O", "2a", 0.0375, 0.2944, 0.2075], ["O", "2a", 0.063, 0.7747, 0.0794], ["O", "2a", 0.0823, 0.8736, 0.5573], ["O", "2a", 0.162, 0.5273, 0.3614], ["O", "2a", 0.2507, 0.2705, 0.4657], ["O", "2a", 0.2669, 0.465, 0.7924], ["O", "2a", 0.2802, 0.337, 0.039], ["O", "2a", 0.3351, 0.6137, 0.0411], ["O", "2a", 0.4087, 0.7232, 0.4078], ["O", "2a", 0.4171, 0.9459, 0.0173], ["O", "2a", 0.4879, 0.721, 0.6908], ["O", "2a", 0.4973, 0.962, 0.5481]], "relaxed_in": "r²SCAN", "starting_structure": "a measured one from the Crystallography Open Database"}, "values": {"band_gap_in_HLE17_in_eV": 7.07, "excess_of_the_least_direct_gap_over_the_band_gap_in_HLE17_in_eV": 0}, "notes_on_the_results": {"notes": ["Band gap in HLE17, by VASP, on the structure that r²SCAN gave: 7.07 eV, direct, at Γ.", "Band gap in r²SCAN itself, by our DFT code in the ground state: 6.06 eV, direct, at Γ."]}, "run_times": {"this_calculation": ["VASP, HLE17 ground state and band-edge search (50 atoms, 24 k-points): 32 min on 16 vCPUs (Intel Xeon)."]}}